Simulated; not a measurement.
{"formula": "LiTlZnTe2", "space_group": "C2/m", "property": "effective masses", "method": {"name": "r²SCAN+rVV10 without spin–orbit coupling or phonons, as the bare bands' conductivity masses, averaged over each edge's carriers at 300 K", "program": "The DFT code and BoltzTraP2 26.3.1", "known_error": "Without spin–orbit coupling, masses in compounds of Tl, Pb, Bi, Po or At can be far off, and in our tests on two lead chalcogenides were about four times the measured ones or more."}, "notes": ["A carrier's mass is the harmonic mean over directions.", "The distance to the next band is the least at one k-point, among the states within 0.1 eV of the edge.", "Spin–orbit coupling on its heavy atoms can change the masses markedly.", "Coordinates of k are in the reciprocal axes of the conventional cell.", "The remaining notes are on the crystal's structure and ground state.", "The gap in r²SCAN+rVV10 is typically 20 to 30% too narrow, by our tests.", "With spin–orbit coupling a gap in r²SCAN+rVV10 is usually too narrow, so it needn't be nearer the real one than the gap without."], "caution": "Some of these results are doubtful; see the notes after them.", "values": {"electron_mass_mₑ": 0.42, "electron_masses_by_direction_mₑ": {"at 9° from the normal to the ab plane": 0.26, "along b": 0.41, "at 9° from a": 1.2}, "electron_density_of_states_mass_mₑ": 1.3, "effective_density_of_conduction_states_at_300_K_per_cm3": 3.7e+19, "conduction_bottom_at": "near k = (0.83, 0.34, −0.41)", "distance_to_the_next_conduction_band_eV": 0.44, "hole_mass_mₑ": 0.85, "hole_masses_by_direction_mₑ": {"at 10° from the normal to the ab plane": 0.53, "along b": 0.9, "at 10° from a": 1.9}, "hole_density_of_states_mass_mₑ": 2.9, "effective_density_of_valence_states_at_300_K_per_cm3": 1.2e+20, "valence_top_at": "Γ", "distance_to_the_next_valence_band_eV": 0.12}, "structure": {"cell": {"a": 14.13, "b": 4.438, "c": 11.156, "beta": 126.27}, "sites": [["Li", "4i", 0.1384, 0, 0.4222], ["Tl", "4i", 0.3326, 0, 0.8671], ["Zn", "4i", 0.4556, 0, 0.3111], ["Te", "4i", 0.0794, 0, 0.845], ["Te", "4i", 0.3301, 0, 0.4176]], "relaxed_in": "r²SCAN+rVV10", "starting_structure": "a calculated one from the Alexandria database"}, "ground_state": {"method": "r²SCAN+rVV10", "program": "dft", "energy_above_hull_meV_per_atom": 42, "magnetic_order": "none"}, "notes_on_the_results": {"notes": ["HSE06 puts the valence top at zone-boundary point k = (1, 0, 0), so the holes' masses may differ from these.", "With spin–orbit coupling the valence top is at the zone-boundary point k = (0, 0, 0.5), so the holes' masses may differ from these."]}, "run_times": {"this_property": ["r²SCAN+rVV10 single point with band energies, 6 runs (10 atoms, 30 k-points): from 9 s (bands at 249 k-points) to 34 s (bands at 250 k-points) on 16 vCPUs, summing to 98 s.", "r²SCAN+rVV10 single point with band energies (10 atoms, 30 k-points, bands at 1 k-point): 13 s on 4 vCPUs (Intel Xeon).", "BoltzTraP2, band interpolation and Boltzmann transport (10 atoms, 5 bands, 800 irreducible k-points): 26 s on 4 vCPUs (AMD EPYC).", "Together these used 29 vCPU-minutes."]}}